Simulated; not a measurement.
{"material": "amorphous Ti₀.₇Si₀.₃O₂ on 4H-SiC", "family": "amorphous insulators on GaN and silicon carbide", "design": {"channel": "4H-SiC", "host": "Ti", "guest": "Si", "share": 0.3, "nitrogen": 0}, "what": "one cell of amorphous Ti₀.₇Si₀.₃O₂", "formula": "Ti25O72Si11", "method": "Quenched from the melt with the learned potential PET-MAD, which also gave the vibrations, and relaxed with its cell in r²SCAN (our DFT code). The gap with vibrations is from one snapshot, so its difference from the gap at rest is noisy. A gap is at Γ. It passes over one filled level for every 20 anions, and up to as many empty ones that are spread over fewer than ten atoms. The number of empty levels that are passed over is 3 in r²SCAN, 2 in HSE06, and in dielectric-dependent PBE0 2 at rest and 2 in the snapshot. So those four gaps may not all end on the same level. With 2 empty levels passed over in each, and the same filled ones, the gaps would be 3.63, 4.87, 6.01 and 5.73 eV. Our DFT code is version 0.2.0, and VASP is version 6.6.1, in our patched build r10. PET-MAD gives forces in two ways, as the gradient of its energy and by a quicker direct prediction, which needn't agree with it. This cell was quenched with the gradient, and the glasses in the method's own check against measurements with the direct forces. The optical permittivity is from r²SCAN in VASP.", "check_against_measurements": {"summary": "Barriers for holes were compared with 18 photoemission values from three groups, mostly of simple oxides on GaN. A change of insulator within one group's values was 0.63 eV off, against 1.03 eV for predicting no change, but among the metal oxides alone it was hardly better than predicting no change. Barriers for electrons failed the same check (1.6 eV off, no better than no change), and oxynitrides, the interface's own dipole and the other properties are unchecked.", "properties": {"barrier for holes": {"bar": "missed, with an error in a change of 0.63 eV, where 0.5 was allowed and predicting no change gives 1.03", "least_change_taken_as_resolved": "0.65 eV"}}, "failed": {"barrier for electrons": "an error in a change of 1.63 eV, against a bar of 0.50 and 1.60 for predicting no change"}}, "known_limit": "Against 12 measured cases on GaN and SiC, ten of this method's conduction edges were within about 0.8 eV, as often high as low. MgO's was about 3 eV too low, and that of an oxide of Al and Ti 1.5 eV too high. So a change in the barrier for electrons between insulators was no better than predicting none.", "caveats": ["By our own rule, a cell is partly crystallised if its cations' strongest Bragg peak is over half a perfect crystal's. Glassy ones have 0.15 to 0.4 of it, and some lie between.", "The hybrid's gaps of these glasses can miss those of real films by about 2 eV either way. Silica's is 9.9 eV against a measured 8.9 (Afanas'ev and Stesmans, 2000), and MgO's barriers on GaN are 2.3 eV for holes and 0.1 for electrons, against a measured 1.2 and 2.8 (Supardan and colleagues, 2019)."], "quench_ps": 14.4, "partly_crystallised": false, "density_g_cm3": 2.746, "optical_permittivity_zz": 3.483, "gap_ev": {"r2scan": 3.702, "hse06": 4.869, "dielectric_dependent_pbe0": 6.011, "dielectric_dependent_pbe0_with_vibrations": 5.731}, "cations": {"Si": {"anions_around": 4.0, "median_bond_angstrom": 1.618}, "Ti": {"anions_around": 4.92, "median_bond_angstrom": 1.855}}, "largest_force_left_ev_angstrom": 0.046, "structure_from_learned_potential": {"lattice_angstrom": [[11.871, 0.0, 0.0], [0.0, 11.871, 0.0], [0.0, 0.0, 11.871]], "sites_fractional": [["Ti", 0.5789, 0.3123, 0.7689], ["Si", 0.9379, 0.7291, 0.2878], ["Ti", 0.4286, 0.2849, 0.0187], ["O", 0.6702, 0.9829, 0.9182], ["Si", 0.0595, 0.3568, 0.8019], ["O", 0.6863, 0.9445, 0.1644], ["Si", 0.5705, 0.6541, 0.0766], ["O", 0.9967, 0.9499, 0.5438], ["O", 0.7024, 0.4039, 0.7487], ["O", 0.5183, 0.5853, 0.9732], ["O", 0.6059, 0.5753, 0.1818], ["Ti", 0.6152, 0.3011, 0.4801], ["O", 0.2745, 0.5651, 0.2311], ["O", 0.5487, 0.55, 0.7595], ["O", 0.9168, 0.6205, 0.3706], ["O", 0.0371, 0.2082, 0.2091], ["O", 0.3435, 0.3868, 0.0964], ["O", 0.5156, 0.0407, 0.295], ["Si", 0.3647, 0.7972, 0.1684], ["Ti", 0.1652, 0.3919, 0.427], ["Si", 0.0514, 0.0677, 0.5012], ["Ti", 0.9163, 0.327, 0.5568], ["O", 0.2193, 0.3289, 0.2953], ["O", 0.7447, 0.618, 0.6533], ["Ti", 0.4632, 0.1024, 0.4194], ["O", 0.4419, 0.7356, 0.8125], ["O", 0.4733, 0.1744, 0.1108], ["Si", 0.6882, 0.5407, 0.7549], ["Ti", 0.3882, 0.287, 0.5781], ["O", 0.1018, 0.0725, 0.3755], ["O", 0.8306, 0.2226, 0.3211], ["O", 0.9433, 0.1543, 0.516], ["O", 0.3391, 0.5458, 0.8597], ["O", 0.5121, 0.9435, 0.7364], ["O", 0.33, 0.1247, 0.3374], ["Ti", 0.5965, 0.538, 0.3316], ["O", 0.8722, 0.3725, 0.1281], ["Ti", 0.8261, 0.6069, 0.4975], ["O", 0.7845, 0.9899, 0.3903], ["Ti", 0.7158, 0.8858, 0.0285], ["Ti", 0.8306, 0.6865, 0.9426], ["O", 0.6267, 0.1684, 0.7568], ["O", 0.014, 0.3477, 0.4219], ["O", 0.7595, 0.9456, 0.6913], ["O", 0.8527, 0.8379, 0.0019], ["Ti", 0.178, 0.1638, 0.2724], ["Ti", 0.2891, 0.0245, 0.6319], ["O", 0.6936, 0.6074, 0.4233], ["O", 0.3209, 0.2161, 0.9405], ["O", 0.2877, 0.0845, 0.7701], ["O", 0.5341, 0.3299, 0.9139], ["Ti", 0.1963, 0.5965, 0.8283], ["O", 0.2572, 0.876, 0.6484], ["O", 0.0005, 0.8205, 0.369], ["O", 0.5859, 0.8264, 0.3755], ["O", 0.16, 0.0879, 0.5824], ["O", 0.8121, 0.7802, 0.2633], ["O", 0.3107, 0.7259, 0.4974], ["O", 0.5077, 0.7736, 0.5942], ["O", 0.1989, 0.5375, 0.4344], ["O", 0.4786, 0.7445, 0.1164], ["Ti", 0.3152, 0.6206, 0.3703], ["O", 0.6298, 0.1459, 0.4563], ["O", 0.1503, 0.5265, 0.0395], ["Ti", 0.9467, 0.3134, 0.2524], ["Ti", 0.7101, 0.8886, 0.3041], ["Ti", 0.455, 0.8182, 0.4551], ["O", 0.3757, 0.9293, 0.1461], ["O", 0.0015, 0.3599, 0.9262], ["O", 0.2302, 0.6611, 0.6972], ["O", 0.5386, 0.3491, 0.6103], ["O", 0.2406, 0.1114, 0.1516], ["O", 0.1073, 0.4832, 0.7822], ["Si", 0.9919, 0.8217, 0.5038], ["Ti", 0.9791, 0.4487, 0.0507], ["Ti", 0.2215, 0.4442, 0.1639], ["O", 0.8736, 0.7625, 0.5509], ["O", 0.6784, 0.7273, 0.0285], ["O", 0.0948, 0.7511, 0.5557], ["O", 0.2513, 0.7502, 0.1086], ["O", 0.3639, 0.7668, 0.3043], ["O", 0.4623, 0.2706, 0.4351], ["O", 0.9762, 0.3245, 0.6968], ["O", 0.7699, 0.2765, 0.5363], ["O", 0.0579, 0.4271, 0.1922], ["O", 0.3935, 0.1354, 0.5781], ["Ti", 0.3935, 0.0722, 0.1935], ["Si", 0.223, 0.7536, 0.6002], ["Si", 0.5215, 0.8064, 0.7258], ["Ti", 0.6471, 0.0144, 0.7719], ["O", 0.8781, 0.4737, 0.5431], ["O", 0.7451, 0.5802, 0.8722], ["O", 0.247, 0.333, 0.54], ["O", 0.409, 0.9567, 0.4851], ["O", 0.8775, 0.7502, 0.8043], ["O", 0.1614, 0.2666, 0.7961], ["Ti", 0.1228, 0.6803, 0.0651], ["Si", 0.4613, 0.6042, 0.851], ["O", 0.4534, 0.5616, 0.3887], ["O", 0.6484, 0.7763, 0.7691], ["Si", 0.2858, 0.2153, 0.8107], ["O", 0.9307, 0.5934, 0.0103], ["Ti", 0.7958, 0.1371, 0.4358], ["Ti", 0.7849, 0.7876, 0.696], ["O", 0.3822, 0.2875, 0.7405], ["O", 0.6371, 0.3958, 0.3623], ["O", 0.0194, 0.7089, 0.1811], ["O", 0.1269, 0.7067, 0.9152]]}, "structure_after_r2scan": {"lattice_angstrom": [[11.344, 0.159, 0.241], [0.159, 11.94, 0.227], [0.241, 0.227, 11.878]], "sites_fractional": [["Ti", 0.5785, 0.3102, 0.7614], ["Si", 0.9354, 0.7372, 0.2832], ["Ti", 0.4361, 0.2898, 0.0212], ["O", 0.6626, 0.9803, 0.9029], ["Si", 0.0487, 0.356, 0.8119], ["O", 0.6939, 0.9576, 0.1483], ["Si", 0.5751, 0.6494, 0.0739], ["O", 0.9977, 0.9459, 0.5347], ["O", 0.7062, 0.4046, 0.7383], ["O", 0.5186, 0.5843, 0.9752], ["O", 0.6314, 0.5684, 0.1705], ["Ti", 0.6179, 0.3019, 0.4772], ["O", 0.2455, 0.5961, 0.2063], ["O", 0.544, 0.5509, 0.7594], ["O", 0.9119, 0.6243, 0.3618], ["O", 0.0465, 0.2104, 0.2069], ["O", 0.3547, 0.3961, 0.1023], ["O", 0.5457, 0.0359, 0.3073], ["Si", 0.3709, 0.8117, 0.17], ["Ti", 0.1633, 0.39, 0.4216], ["Si", 0.0625, 0.0644, 0.5128], ["Ti", 0.9126, 0.3257, 0.5661], ["O", 0.2266, 0.329, 0.2933], ["O", 0.7391, 0.6256, 0.6482], ["Ti", 0.4713, 0.0996, 0.4289], ["O", 0.4282, 0.733, 0.818], ["O", 0.4977, 0.1815, 0.1129], ["Si", 0.6889, 0.5397, 0.7506], ["Ti", 0.3845, 0.2838, 0.581], ["O", 0.1168, 0.0806, 0.3861], ["O", 0.833, 0.2124, 0.336], ["O", 0.9495, 0.1516, 0.5343], ["O", 0.3342, 0.5356, 0.8723], ["O", 0.4835, 0.9434, 0.7257], ["O", 0.3485, 0.1289, 0.3355], ["Ti", 0.5994, 0.5342, 0.32], ["O", 0.861, 0.3707, 0.1447], ["Ti", 0.8178, 0.6073, 0.4922], ["O", 0.7824, 0.9887, 0.3916], ["Ti", 0.7177, 0.8898, 0.0179], ["Ti", 0.8305, 0.6875, 0.9315], ["O", 0.6207, 0.164, 0.7469], ["O", 0.0096, 0.3424, 0.4234], ["O", 0.7513, 0.9511, 0.668], ["O", 0.8589, 0.8362, 0.984], ["Ti", 0.1898, 0.1657, 0.2713], ["Ti", 0.3054, 0.0113, 0.6534], ["O", 0.6781, 0.6031, 0.4233], ["O", 0.3239, 0.2207, 0.9507], ["O", 0.2903, 0.0819, 0.7862], ["O", 0.5402, 0.3327, 0.9084], ["Ti", 0.1859, 0.5891, 0.8422], ["O", 0.2636, 0.862, 0.6538], ["O", 0.013, 0.8158, 0.3604], ["O", 0.5805, 0.82, 0.3669], ["O", 0.1691, 0.0715, 0.5976], ["O", 0.8088, 0.7984, 0.2622], ["O", 0.3126, 0.7112, 0.4982], ["O", 0.5063, 0.7689, 0.5959], ["O", 0.1875, 0.5381, 0.4184], ["O", 0.4739, 0.7248, 0.1318], ["Ti", 0.3014, 0.63, 0.3568], ["O", 0.6318, 0.1426, 0.4741], ["O", 0.1465, 0.518, 0.0322], ["Ti", 0.9443, 0.309, 0.2605], ["Ti", 0.6968, 0.9096, 0.2966], ["Ti", 0.4501, 0.8153, 0.4575], ["O", 0.4236, 0.9332, 0.1437], ["O", 0.9878, 0.353, 0.9386], ["O", 0.2265, 0.6504, 0.7054], ["O", 0.5346, 0.3563, 0.6034], ["O", 0.2628, 0.1036, 0.1561], ["O", 0.0895, 0.4845, 0.7936], ["Si", 0.9937, 0.82, 0.4951], ["Ti", 0.9706, 0.4474, 0.0572], ["Ti", 0.2175, 0.4545, 0.1593], ["O", 0.8662, 0.7646, 0.5362], ["O", 0.676, 0.7328, 0.0171], ["O", 0.0931, 0.7467, 0.5583], ["O", 0.2516, 0.794, 0.1039], ["O", 0.347, 0.7826, 0.3059], ["O", 0.4614, 0.2698, 0.4369], ["O", 0.9673, 0.3251, 0.7076], ["O", 0.7664, 0.2729, 0.547], ["O", 0.0524, 0.4302, 0.1999], ["O", 0.3992, 0.1314, 0.5862], ["Ti", 0.4232, 0.0738, 0.197], ["Si", 0.2237, 0.7442, 0.6068], ["Si", 0.5062, 0.8064, 0.7252], ["Ti", 0.6339, 0.0088, 0.7578], ["O", 0.8721, 0.4733, 0.5407], ["O", 0.7475, 0.5801, 0.8628], ["O", 0.2377, 0.3333, 0.5432], ["O", 0.4088, 0.956, 0.4892], ["O", 0.8808, 0.7509, 0.7862], ["O", 0.1596, 0.2682, 0.8053], ["Ti", 0.1466, 0.6853, 0.0817], ["Si", 0.4556, 0.6016, 0.8563], ["O", 0.4396, 0.556, 0.3553], ["O", 0.6401, 0.7909, 0.7694], ["Si", 0.2877, 0.2117, 0.8222], ["O", 0.9128, 0.5866, 0.0145], ["Ti", 0.8019, 0.1237, 0.4531], ["Ti", 0.7811, 0.7902, 0.6844], ["O", 0.3873, 0.2824, 0.7441], ["O", 0.6453, 0.393, 0.3534], ["O", 0.0159, 0.7136, 0.1701], ["O", 0.1321, 0.7052, 0.9305]]}, "run_times": ["r²SCAN and HSE06 on the channel's crystal in our DFT code (8 atoms): 8 s on 16 vCPUs (Intel Xeon).", "melt and quench of the insulator on the channel with PET-MAD, 10 runs (279 atoms): 758 to 2,045 s each on 16 vCPUs (AMD EPYC, Intel Xeon).", "r²SCAN relaxation of the stack in our DFT code, 10 runs (375 atoms): 203 to 342 s each on 16 vCPUs (AMD EPYC, Intel Xeon).", "melt, quench and vibrations of the glass with PET-MAD, on its energy's gradient, 6 runs (108 atoms): 2,874 to 3,163 s each on 4 vCPUs (Intel Xeon).", "r²SCAN relaxation of the glass in our DFT code, 6 runs (108 atoms): 190 to 304 s each on 16 vCPUs (AMD EPYC).", "levels of the glass in our DFT code, once with HSE06 and twice with dielectric-dependent PBE0, 6 runs (108 atoms): 334 to 1,108 s each on 16 vCPUs (AMD EPYC, Intel Xeon)."]}